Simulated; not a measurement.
{"material": "amorphous SiO₂/largely crystalline HfO₂ with an oxide layer of 75% Ce and 25% Lu", "family": "dipole layers between amorphous silica and largely crystalline hafnia", "design": {"dopant": "Lu", "codopant": "Ce", "share": 75}, "added_cations_1e14_per_cm2": {"Ce": 5.44, "Lu": 1.81}, "method": "Learned potentials made this structure. NEP89 quenched the two films, and PET-MAD relaxed them, and then, with every mass set to 25 u, melted the middle of the stack at 5000 K, held it at 3200 K for 4.5 ps, cooled it to 1400 K in 9 ps and then to 100 K, and relaxed it. r²SCAN at 500 eV (PAW, Γ point, dipole correction) then relaxed it for up to 12 steps, towards 0.12 eV/Å. Atoms tagged 0 stayed where the potentials put them, and those tagged 2 moved as one body. The undoped stacks' and crystalline oxides' values were calculated beforehand in the DFT code, with the same PAW files. A threshold shift is the vacuum step of a blank, which is the same stack with a layer of HfO₂, less this stack's.", "check_against_measurements": "This method missed its check: for six elements, differences between mean shifts were 0.32 V off, where 0.25 was allowed and predicting no change gives 0.44. That supports a large change's direction, and not its size. The other quantities are unchecked. No measured shift was compared for Ce. No measured shift was compared for Lu.", "limits": "There is no silicon channel, gate metal or fixed charge, and the layer was put at the interface by hand. The potentials have no explicit long-range electrostatics. PET-MAD's energies favour large dipoles more than r²SCAN's do, so it probably exaggerates differences between layers. The slab's free faces can set its gap. The melt's height is fixed by an assumed volume for each oxide, which the added thickness mostly repeats.", "note": "This is one small glass. Its step scatters from glass to glass by 0.6 to 1.2 V, depending on the layer, so only the mean of many is a prediction. A state's shares are as the DFT code divides it among the atoms, and another division would give other shares.", "zero_of_the_shifts": "The blank only adds HfO₂ to HfO₂, which should shift nothing, yet its vacuum step lies 0.26 ± 0.05 V from that of the stack with no layer, for an unknown cause. So the zero of these shifts is unsure by about that much, and those from the blank were mostly more negative than the measured ones.", "threshold_shift_of_all_cells_V": {"mean": -0.427, "standard_error": 0.062, "cells": 127, "mean_from_the_stack_with_no_layer": -0.159}, "r2SCAN": {"vacuum_step_hafnia_less_silica_eV": -0.108, "slab_gap_eV": 0.602, "highest_filled_state_shares": {"Si": 0.0, "O": 0.93, "Hf": 0.06, "Ce": 0.01, "Lu": 0.0}, "lowest_empty_state_shares": {"Si": 0.0, "O": 0.03, "Hf": 0.0, "Ce": 0.97, "Lu": 0.0}, "threshold_shift_V": -2.034, "largest_force_left_eV_per_angstrom": 0.116, "dopants": {"Ce": {"effective_coordination_number": 4.48, "oxygen_bond_angstrom": 2.197, "share_of_its_oxygens_on_Si": 0.48, "share_of_its_oxygens_on_Hf": 0.52}, "Lu": {"effective_coordination_number": 5.3, "oxygen_bond_angstrom": 2.19, "share_of_its_oxygens_on_Si": 0.64, "share_of_its_oxygens_on_Hf": 0.64}}, "Si_O_Si_bridges": 37, "oxygens_on_one_Si": 22, "O_O_bonds": 0}, "structure_from_the_learned_potentials": {"cell_angstrom": [10.5, 10.5, 30.0], "elements": "Si Si O O O Si O Si Si O O Si O O Si O O O O O O Si O O Si Si Si Si O O O Si O O O O Si O Si O O O O O Si O O O Si O O Si O Si O O Si O O O Si O Si O O O O O Si O Si O Hf O Hf O O O O O O O O O Hf Hf Hf Hf O O O O O O O Hf Hf Hf O O O O O Hf Hf O O O O Hf O Hf O O O Hf O Hf Hf O Hf O O Hf O O O O Hf Hf Hf O Hf O O O O O Hf O Hf O O O O Ce O O O O O Lu O Lu O O O Ce O Ce Ce O Ce O O O Ce", "tags": "11010011101110000100101101000010011000100000001101111100010111110011101111111111112121212122211211222122222122221212212212121221212111212111122211111111111111111111111", "positions_angstrom": [[10.081, 6.055, 15.938], [5.766, 7.576, 9.79], [6.332, 1.3, 5.493], [6.21, 8.232, 16.353], [5.314, 8.679, 8.7], [4.929, 1.329, 6.346], [2.602, 6.343, 12.73], [7.768, 3.079, 10.661], [1.728, 5.372, 11.812], [9.841, 3.925, 7.22], [6.215, 5.132, 14.352], [1.835, 0.774, 14.987], [0.893, 7.024, 15.948], [1.359, 10.039, 5.739], [8.41, 9.022, 7.687], [3.289, 8.158, 5.92], [5.456, 6.79, 6.716], [4.948, 7.73, 13.685], [3.045, 9.826, 7.932], [9.927, 9.384, 7.258], [4.57, 6.532, 10.317], [8.284, 3.799, 7.682], [4.304, 10.412, 10.313], [4.214, 2.824, 18.476], [10.483, 0.13, 6.385], [9.821, 7.143, 12.044], [7.74, 1.018, 6.267], [6.879, 6.454, 7.411], [4.402, 2.863, 6.427], [0.426, 1.409, 7.255], [8.84, 9.925, 11.865], [3.821, 6.833, 6.699], [3.861, 0.31, 5.656], [6.962, 1.699, 10.669], [0.013, 7.912, 13.3], [8.003, 7.577, 7.082], [0.567, 2.962, 7.646], [3.082, 6.84, 8.177], [2.055, 2.29, 12.458], [7.867, 2.301, 7.254], [8.279, 9.181, 9.279], [9.19, 0.723, 5.514], [6.716, 6.516, 9.03], [3.444, 5.372, 6.072], [4.472, 10.071, 8.706], [1.948, 3.514, 7.072], [3.423, 0.436, 15.066], [2.618, 9.573, 12.34], [2.856, 9.693, 6.302], [0.122, 5.7, 11.862], [9.309, 2.667, 11.207], [3.442, 5.799, 9.357], [5.043, 10.336, 12.893], [0.65, 1.773, 17.661], [8.104, 3.951, 9.273], [0.556, 2.949, 9.264], [3.469, 4.04, 7.022], [7.192, 9.696, 14.046], [7.447, 10.14, 7.049], [9.23, 9.304, 16.778], [6.21, 3.883, 15.456], [2.615, 6.266, 18.523], [10.482, 1.873, 10.366], [2.181, 5.454, 10.256], [3.98, 4.497, 8.527], [5.157, 0.792, 7.88], [1.959, 3.869, 12.312], [10.113, 8.052, 10.696], [3.784, 0.085, 11.904], [7.414, 4.981, 6.986], [9.423, 9.527, 10.434], [10.109, 0.384, 9.794], [7.792, 6.859, 20.427], [4.61, 5.125, 19.706], [5.375, 9.404, 14.933], [1.596, 2.375, 18.833], [9.384, 8.1, 20.805], [0.451, 7.926, 18.772], [9.391, 5.549, 17.338], [0.369, 0.319, 18.368], [5.908, 7.714, 20.824], [9.488, 2.761, 20.681], [2.411, 9.672, 24.499], [4.328, 8.097, 18.691], [2.408, 2.988, 22.973], [0.772, 1.257, 20.442], [5.908, 8.237, 22.979], [0.725, 6.552, 20.36], [4.159, 6.834, 22.493], [3.94, 0.29, 18.386], [9.41, 9.668, 24.503], [7.658, 9.356, 22.686], [2.408, 1.612, 24.446], [5.906, 2.801, 20.766], [8.329, 6.644, 12.482], [4.161, 0.323, 24.07], [2.622, 4.222, 19.417], [7.71, 1.377, 20.312], [2.409, 6.862, 24.448], [0.659, 9.355, 22.683], [0.662, 6.835, 22.492], [7.78, 0.091, 18.703], [0.659, 4.106, 22.68], [5.909, 2.989, 22.973], [7.66, 0.321, 24.072], [2.407, 4.42, 24.5], [7.657, 6.836, 22.492], [2.406, 0.229, 20.648], [4.158, 1.584, 22.489], [7.659, 5.572, 24.072], [0.661, 1.584, 22.487], [9.409, 2.988, 22.973], [9.381, 5.571, 20.542], [5.91, 4.417, 24.502], [9.943, 2.768, 17.48], [4.159, 5.572, 24.074], [7.66, 1.584, 22.488], [4.118, 1.489, 16.735], [0.66, 5.571, 24.071], [9.41, 6.859, 24.446], [9.432, 9.349, 18.938], [4.159, 4.106, 22.685], [7.357, 5.371, 19.096], [9.409, 8.238, 22.977], [2.316, 7.984, 20.846], [4.162, 9.358, 22.682], [9.409, 1.608, 24.442], [10.25, 4.842, 14.847], [2.41, 8.238, 22.976], [4.04, 1.277, 20.271], [0.66, 0.323, 24.069], [2.402, 5.478, 20.946], [3.968, 6.926, 20.371], [5.658, 0.312, 16.427], [5.908, 9.666, 24.507], [5.826, 0.275, 20.332], [9.41, 4.418, 24.5], [9.502, 0.2, 20.534], [5.952, 3.868, 18.966], [7.645, 2.764, 18.843], [9.282, 4.143, 18.97], [5.91, 1.606, 24.44], [7.66, 4.106, 22.683], [5.906, 6.857, 24.448], [1.49, 1.928, 13.922], [5.916, 9.509, 18.411], [1.748, 1.578, 16.438], [3.5, 1.68, 12.133], [0.714, 4.766, 19.166], [6.308, 8.25, 11.128], [7.602, 3.184, 14.937], [7.369, 6.548, 17.057], [7.798, 7.96, 18.694], [6.816, 10.349, 11.767], [2.598, 2.807, 20.907], [1.123, 1.535, 11.407], [6.3, 4.61, 16.922], [2.299, 8.059, 17.621], [7.261, 4.147, 11.792], [2.211, 8.106, 13.941], [8.711, 4.324, 13.52], [0.902, 9.987, 14.887], [5.964, 6.4, 12.643], [3.386, 8.404, 15.713], [4.923, 2.932, 15.579], [8.735, 6.871, 15.368], [9.135, 9.101, 14.85]]}, "structure_after_r2SCAN": {"cell_angstrom": [10.5, 10.5, 30.0], "elements": "Si Si O O O Si O Si Si O O Si O O Si O O O O O O Si O O Si Si Si Si O O O Si O O O O Si O Si O O O O O Si O O O Si O O Si O Si O O Si O O O Si O Si O O O O O Si O Si O Hf O Hf O O O O O O O O O Hf Hf Hf Hf O O O O O O O Hf Hf Hf O O O O O Hf Hf O O O O Hf O Hf O O O Hf O Hf Hf O Hf O O Hf O O O O Hf Hf Hf O Hf O O O O O Hf O Hf O O O O Ce O O O O O Lu O Lu O O O Ce O Ce Ce O Ce O O O Ce", "tags": "11010011101110000100101101000010011000100000001101111100010111110011101111111111112121212122211211222122222122221212212212121221212111212111122211111111111111111111111", "positions_angstrom": [[10.396, 6.337, 15.831], [5.778, 7.589, 9.783], [6.332, 1.3, 5.493], [6.565, 8.496, 16.254], [5.314, 8.679, 8.7], [4.929, 1.329, 6.346], [2.759, 6.338, 12.745], [7.813, 3.145, 10.689], [1.83, 5.414, 11.84], [9.841, 3.925, 7.22], [6.728, 5.326, 14.326], [2.166, 0.898, 15.001], [1.266, 7.21, 15.824], [1.359, 10.039, 5.739], [8.41, 9.022, 7.687], [3.289, 8.158, 5.92], [5.456, 6.79, 6.716], [5.235, 7.791, 13.686], [3.045, 9.826, 7.932], [9.927, 9.384, 7.258], [4.59, 6.549, 10.31], [8.284, 3.799, 7.682], [4.32, 10.433, 10.288], [4.643, 3.149, 18.389], [10.483, 0.13, 6.385], [9.99, 7.304, 12.023], [7.74, 1.018, 6.267], [6.879, 6.454, 7.411], [4.402, 2.863, 6.427], [0.426, 1.409, 7.255], [8.947, 9.938, 11.828], [3.821, 6.833, 6.699], [3.861, 0.31, 5.656], [6.993, 1.78, 10.738], [0.206, 8.102, 13.236], [8.003, 7.577, 7.082], [0.567, 2.962, 7.646], [3.082, 6.84, 8.177], [2.095, 2.301, 12.407], [7.867, 2.301, 7.254], [8.279, 9.181, 9.279], [9.19, 0.723, 5.514], [6.716, 6.516, 9.03], [3.444, 5.372, 6.072], [4.472, 10.071, 8.706], [1.948, 3.514, 7.072], [3.766, 0.666, 15.03], [2.682, 9.639, 12.341], [2.856, 9.693, 6.302], [0.242, 5.826, 11.881], [9.355, 2.726, 11.225], [3.468, 5.809, 9.353], [5.104, 10.371, 12.843], [1.056, 2.11, 17.592], [8.104, 3.951, 9.273], [0.556, 2.949, 9.264], [3.469, 4.04, 7.022], [7.364, 9.976, 13.951], [7.447, 10.14, 7.049], [9.549, 9.685, 16.671], [6.634, 4.076, 15.425], [2.955, 6.686, 18.446], [10.493, 1.894, 10.368], [2.228, 5.457, 10.272], [3.98, 4.497, 8.527], [5.157, 0.792, 7.88], [1.903, 3.879, 12.295], [10.239, 8.122, 10.613], [3.844, 0.132, 11.871], [7.414, 4.981, 6.986], [9.476, 9.558, 10.375], [10.091, 0.442, 9.735], [8.219, 7.25, 20.338], [4.999, 5.531, 19.506], [5.579, 9.624, 14.933], [2.035, 2.722, 18.724], [9.787, 8.52, 20.694], [0.798, 8.265, 18.639], [9.746, 5.843, 17.236], [0.782, 0.65, 18.281], [6.334, 8.14, 20.69], [9.934, 3.164, 20.592], [2.847, 10.119, 24.396], [4.74, 8.439, 18.568], [2.845, 3.435, 22.871], [1.183, 1.658, 20.375], [6.345, 8.684, 22.876], [1.159, 6.932, 20.258], [4.596, 7.28, 22.39], [4.308, 0.616, 18.342], [9.847, 10.115, 24.401], [8.095, 9.802, 22.584], [2.845, 2.059, 24.343], [6.328, 3.23, 20.692], [8.502, 6.778, 12.462], [4.598, 0.77, 23.968], [3.038, 4.607, 19.302], [8.138, 1.76, 20.246], [2.846, 7.309, 24.346], [1.096, 9.802, 22.581], [1.098, 7.281, 22.39], [8.186, 0.454, 18.65], [1.095, 4.552, 22.578], [6.346, 3.436, 22.871], [8.097, 0.768, 23.969], [2.843, 4.867, 24.397], [8.094, 7.282, 22.39], [2.816, 0.635, 20.601], [4.594, 2.031, 22.387], [8.096, 6.019, 23.97], [1.098, 2.03, 22.385], [9.846, 3.435, 22.87], [9.809, 5.971, 20.438], [6.347, 4.864, 24.4], [10.359, 3.107, 17.409], [4.595, 6.019, 23.972], [8.097, 2.031, 22.386], [4.454, 1.784, 16.702], [1.096, 6.018, 23.969], [9.846, 7.306, 24.344], [9.821, 9.727, 18.864], [4.596, 4.553, 22.583], [7.742, 5.733, 19.046], [9.846, 8.685, 22.875], [2.745, 8.388, 20.677], [4.599, 9.805, 22.58], [9.846, 2.055, 24.339], [10.478, 5.119, 14.723], [2.847, 8.685, 22.874], [4.44, 1.677, 20.213], [1.097, 0.77, 23.967], [2.84, 5.87, 20.842], [4.399, 7.305, 20.287], [5.964, 0.56, 16.364], [6.345, 10.113, 24.405], [6.245, 0.702, 20.248], [9.846, 4.865, 24.398], [9.924, 0.601, 20.455], [6.362, 4.217, 18.906], [8.072, 3.129, 18.773], [9.7, 4.504, 18.911], [6.347, 2.053, 24.338], [8.097, 4.553, 22.581], [6.343, 7.304, 24.346], [1.625, 1.929, 13.893], [6.329, 9.857, 18.387], [2.138, 1.844, 16.367], [3.549, 1.74, 12.035], [1.132, 5.134, 19.068], [6.36, 8.263, 11.106], [7.981, 3.311, 14.865], [7.717, 6.854, 17.003], [8.208, 8.313, 18.579], [6.914, 10.402, 11.782], [3.026, 3.226, 20.797], [1.122, 1.518, 11.412], [6.758, 4.843, 16.852], [2.697, 8.521, 17.638], [7.367, 4.266, 11.793], [2.407, 8.158, 13.975], [8.983, 4.492, 13.413], [1.288, 10.07, 15.018], [6.15, 6.475, 12.608], [3.725, 8.628, 15.622], [5.301, 3.198, 15.502], [9.08, 7.225, 15.32], [9.34, 9.41, 14.766]]}, "run_times": ["melt and quench of 2 cells with the learned potential PET-MAD, 64 runs (167 atoms): 2,022 to 11,481 s each on 4 vCPUs (AMD EPYC, Intel Xeon).", "r²SCAN relaxation, 128 runs (167 atoms): 419 to 11,751 s each on 16 vCPUs (AMD EPYC, Intel Xeon).", "HSE06 single point, 4 runs (167 atoms): 603 to 1,278 s each on 16 vCPUs (AMD EPYC, Intel Xeon)."]}